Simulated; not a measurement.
{"material": "W(110) on SrF₂(111) (fluorite structure)", "family": "metal films on oxides and halides", "design": {"metal": "W(110)", "substrate": "SrF2(111)"}, "interface": "W(110) on SrF₂(111) (fluorite structure)", "metal_structure": "bcc", "model": "A clean film on a clean face, at 0 K. It is strained to a common cell with at least six of its atoms to a layer, and never to a smaller one or a multiple of that, even where the two lattices match, so it usually meets the face at many different sites. The work of adhesion is the work to part them, or twice the metal's surface energy if that is less. The contact angle follows from it by the Young–Dupré equation.", "method": "r²SCAN+rVV10 with PAW at 450 eV, in the DFT code. The learned potential PET-MAD searched for the face's reconstruction and the film's placing, and DFT relaxed the lowest that it found, with the ceramic's lower half held and the film's outer layers rigid. There is no dipole correction. Each material's crystal and surface energy, and an insulator's band edges, were calculated once beforehand, and aren't among this design's timed runs.", "check_against_measurements": {"summary": "The work of adhesion was compared with published wetting, mostly read at second hand (Harding 1970, Ogino 1973, Li 1992, Gladkikh 2015, and others). Nearly all is of liquid drops, whose works were divided by 0.78, the median ratio of the liquids' measured tensions to the calculated surface energies. On 46 pairs, changes were 0.73 J/m² off, against 0.84 for predicting none, but changes of substrate alone were no better than predicting none, and Fe, Co and Ni on silica came out about 1 J/m² too low. So the least change is supported only for a change of metal. A single contact angle, fitted to all pairs, does better, at 0.60. Pairs that reacted in the laboratory were left out, though some are allowed here, such as Ti on MgO. The angle was not scored, and the height and the barrier are unchecked. Three pairs that were found later, on Y₂O₃ and BaTiO₃, were missed by 0.4 to 0.6 J/m², and leave those figures nearly as they are. Only 16 of the listed crystals were compared, so the rest are unchecked, as are films of Sb, Bi and compounds.", "properties": {"work of adhesion": {"bar": "missed, with an error in a change of 0.73 J/m² where at most 0.45 was allowed, and 73% of signs right where 80% were needed", "least_change_taken_as_resolved": "0.8 J/m²"}}, "failed": {"a work of adhesion's change between two substrates": "an error in a change of 0.68 J/m², against a bar of 0.45 and 0.60 for predicting no change"}}, "work_of_adhesion_J_per_m2": 0.58, "work_to_part_J_per_m2": 0.58, "work_to_part_before_sides_relax_J_per_m2": 0.86, "work_to_part_by_PET_MAD_J_per_m2": 0.23, "given_back_as_sides_relax_J_per_m2": {"film": 0.11, "ceramic": 0.17}, "contact_angle_degrees": 148, "metal_surface_energy_J_per_m2": 3.91, "ceramic_surface_energy_mean_of_both_faces_J_per_m2": 0.53, "first_layer_above_highest_ceramic_atom_angstrom": 2.19, "first_layer_to_nearest_ceramic_atom": {"W–F": {"least_angstrom": 2.25, "mean_angstrom": 2.93, "film_atoms": 8, "film_atoms_near_the_least": 3, "near_means_within_angstrom": 0.35}, "W–Sr": {"least_angstrom": 3.41, "mean_angstrom": 3.66, "film_atoms": 8, "film_atoms_near_the_least": 5, "near_means_within_angstrom": 0.35}}, "in_the_top_angstrom_of_a_cell_of_the_bare_face": "1 F and 1 Sr", "area_angstrom2": 57.5, "film_principal_strains": [0.0367, -0.0183], "angle_as_laid_between_film_shortest_in_plane_bond_and_face_shortest_repeat_degrees": 8.9, "k_mesh": [4, 3, 1], "electron_barrier_with_HSE06_edges_eV": 3.06, "ceramic_HSE06_gap_on_its_mesh_eV": 9.11, "barrier_range_over_the_middle_atoms_eV": 0.36, "barrier_definition": "The bulk's HSE06 conduction edge, lined up on the electrostatic potential at the slab's middle atoms, less the slab's r²SCAN+rVV10 Fermi level. The range is the span of those atoms' line-ups. That span is between single sites of a thin, relaxed slab, and isn't the mean's error. In 173 test designs the innermost atoms alone moved the mean by at most about 0.25 eV.", "bulk_HSE06_and_r2SCAN_edges_seconds_on_16_CPUs": 8, "structure_relaxed_by_PET_MAD": {"cell_angstrom": [[6.113, 3.529, 0.0], [-4.075, 7.059, 0.0], [0.0, 0.0, 28.468]], "elements": ["F", "F", "F", "F", "Sr", "Sr", "Sr", "Sr", "F", "F", "F", "F", "F", "F", "F", "F", "Sr", "Sr", "Sr", "Sr", "F", "F", "F", "F", "F", "F", "F", "F", "Sr", "Sr", "Sr", "Sr", "F", "F", "F", "F", "W", "W", "W", "W", "W", "W", "W", "W", "W", "W", "W", "W", "W", "W", "W", "W", "W", "W", "W", "W", "W", "W", "W", "W", "W", "W", "W", "W", "W", "W", "W", "W"], "positions_angstrom": [[2.044, 5.882, 5.5], [-2.031, 5.882, 5.5], [0.007, 9.411, 5.5], [0.007, 2.352, 5.5], [0.004, 4.706, 6.324], [2.042, 8.235, 6.324], [-2.033, 8.235, 6.324], [4.08, 4.706, 6.324], [-2.032, 3.53, 7.172], [0.005, 7.059, 7.172], [-4.07, 7.059, 7.172], [2.043, 3.53, 7.172], [0.002, 4.705, 8.812], [2.039, 8.234, 8.812], [-2.036, 8.234, 8.812], [4.077, 4.705, 8.812], [-2.038, 3.529, 9.662], [0.0, 7.059, 9.662], [0.0, 0.0, 9.662], [2.038, 3.529, 9.662], [2.045, 5.881, 10.568], [-2.035, 5.884, 10.533], [-0.03, 9.399, 10.552], [0.026, 2.373, 10.562], [4.068, 7.011, 12.235], [0.088, 7.048, 12.219], [1.938, 10.576, 12.193], [2.092, 3.634, 12.284], [2.041, 5.902, 13.067], [-2.072, 5.942, 12.978], [-0.015, 9.367, 13.031], [0.033, 2.402, 13.024], [-0.179, 4.843, 13.996], [2.196, 8.178, 13.997], [-2.083, 8.238, 13.512], [4.405, 4.636, 14.311], [5.399, 8.473, 16.169], [2.537, 8.11, 16.157], [-0.257, 7.679, 16.396], [3.112, 10.751, 16.384], [0.199, 10.298, 16.349], [-2.517, 9.861, 16.392], [0.817, 12.936, 16.324], [2.056, 5.447, 16.475], [0.374, 3.904, 18.51], [3.734, 7.01, 18.479], [0.902, 6.556, 18.498], [4.2, 9.622, 18.477], [1.43, 9.197, 18.488], [-1.379, 8.758, 18.531], [1.926, 11.843, 18.512], [-0.864, 11.405, 18.534], [5.364, 8.535, 20.733], [2.563, 8.094, 20.733], [-0.239, 7.653, 20.733], [3.072, 10.741, 20.733], [0.27, 10.3, 20.733], [-2.531, 9.858, 20.733], [0.78, 12.947, 20.733], [2.053, 5.447, 20.733], [0.398, 3.903, 22.968], [3.709, 6.991, 22.968], [0.907, 6.55, 22.968], [4.218, 9.638, 22.968], [1.417, 9.197, 22.968], [-1.385, 8.756, 22.968], [1.926, 11.844, 22.968], [-0.876, 11.402, 22.968]]}, "structure_relaxed_by_DFT": {"cell_angstrom": [[6.113, 3.529, 0.0], [-4.075, 7.059, 0.0], [0.0, 0.0, 28.468]], "elements": ["F", "F", "F", "F", "Sr", "Sr", "Sr", "Sr", "F", "F", "F", "F", "F", "F", "F", "F", "Sr", "Sr", "Sr", "Sr", "F", "F", "F", "F", "F", "F", "F", "F", "Sr", "Sr", "Sr", "Sr", "F", "F", "F", "F", "W", "W", "W", "W", "W", "W", "W", "W", "W", "W", "W", "W", "W", "W", "W", "W", "W", "W", "W", "W", "W", "W", "W", "W", "W", "W", "W", "W", "W", "W", "W", "W"], "positions_angstrom": [[2.044, 5.882, 5.5], [-2.031, 5.882, 5.5], [0.007, 9.411, 5.5], [0.007, 2.352, 5.5], [0.004, 4.706, 6.324], [2.042, 8.235, 6.324], [-2.033, 8.235, 6.324], [4.08, 4.706, 6.324], [-2.032, 3.53, 7.172], [0.005, 7.059, 7.172], [-4.07, 7.059, 7.172], [2.043, 3.53, 7.172], [0.002, 4.705, 8.812], [2.039, 8.234, 8.812], [-2.036, 8.234, 8.812], [4.077, 4.705, 8.812], [-2.038, 3.529, 9.662], [0.0, 7.059, 9.662], [0.0, 0.0, 9.662], [2.038, 3.529, 9.662], [2.051, 5.886, 10.513], [-2.033, 5.893, 10.488], [-0.017, 9.398, 10.515], [0.02, 2.368, 10.506], [4.081, 7.05, 12.135], [0.138, 7.045, 12.183], [1.938, 10.582, 12.144], [2.108, 3.662, 12.195], [2.102, 5.899, 13.058], [-2.051, 5.95, 12.921], [0.019, 9.394, 13.016], [0.047, 2.43, 12.968], [-0.212, 4.806, 13.945], [2.235, 8.188, 13.95], [-2.047, 8.264, 13.306], [4.288, 4.894, 14.128], [5.4, 8.471, 16.182], [2.502, 8.066, 16.184], [-0.281, 7.627, 16.369], [3.051, 10.71, 16.353], [0.216, 10.262, 16.381], [-2.541, 9.81, 16.364], [0.769, 12.889, 16.287], [2.018, 5.403, 16.432], [0.357, 3.86, 18.469], [3.701, 6.977, 18.443], [0.881, 6.521, 18.474], [4.186, 9.583, 18.45], [1.404, 9.16, 18.467], [-1.41, 8.725, 18.493], [1.906, 11.814, 18.479], [-0.886, 11.371, 18.505], [5.345, 8.505, 20.703], [2.544, 8.064, 20.703], [-0.258, 7.623, 20.703], [3.053, 10.711, 20.703], [0.251, 10.27, 20.703], [-2.551, 9.829, 20.703], [0.761, 12.917, 20.703], [2.034, 5.417, 20.703], [0.379, 3.873, 22.938], [3.69, 6.961, 22.938], [0.888, 6.52, 22.938], [4.199, 9.608, 22.938], [1.397, 9.167, 22.938], [-1.404, 8.726, 22.938], [1.907, 11.814, 22.938], [-0.895, 11.373, 22.938]]}, "notes_on_the_results": {"warnings": ["The ceramic's top, from which the height is taken, is at its highest F, and 0.33 Å above the bare face's. Of the atoms in its outer 1 Å, 3 of 4 F have risen by 0.15 to 0.33 Å and 1 of 4 F has sunk by 0.47 Å. The rest have kept their heights within 0.1 Å."]}, "run_times": ["search of a film's placings with PET-MAD (68 atoms): 59 s on 16 vCPUs (AMD EPYC).", "r²SCAN+rVV10 relaxation of a slab, 5 runs (32 to 68 atoms): 27 to 247 s each on 16 vCPUs (AMD EPYC).", "r²SCAN+rVV10 levels of a slab (68 atoms): 57 s on 16 vCPUs (AMD EPYC)."]}